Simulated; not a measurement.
{"formula": "La3Ga2AlO9", "space_group": "P-3m1", "property": "effective masses", "method": {"name": "r²SCAN without spin–orbit coupling or phonons, as the bare bands' conductivity masses, averaged over each edge's carriers at 300 K", "program": "The DFT code and BoltzTraP2 26.3.1", "known_error": "In our tests against HSE06 with spin–orbit coupling, r²SCAN's mean masses were 8% off for the electrons of 12 semiconductors and 13% off for the holes of nine, which were mostly too light."}, "notes": ["A carrier's mass is the harmonic mean over directions.", "The distance to the next band is the least at one k-point, among the states within 0.1 eV of the edge.", "The remaining notes are on the crystal's structure and ground state.", "The gap in r²SCAN is typically 20 to 30% too narrow, by our tests."], "structure": {"cell": {"a": 5.44, "c": 6.664}, "sites": [["La", "1a", 0, 0, 0], ["La", "2d", "1/3", "2/3", 0.3326], ["Ga", "2d", "1/3", "2/3", 0.8289], ["Al", "1b", 0, 0, 0.5], ["O", "3e", 0.5, 0, 0], ["O", "6i", 0.1635, 0.8365, 0.6626]], "relaxed_in": "r²SCAN", "starting_structure": "a calculated one from the Alexandria database"}, "values": {"electron_mass_mₑ": 0.63, "electron_density_of_states_mass_mₑ": 0.97, "effective_density_of_conduction_states_at_300_K_per_cm3": 2.4e+19, "conduction_bottom_at": "Γ", "distance_to_the_next_conduction_band_eV": 0.0, "hole_mass_mₑ": 1.7, "hole_masses_by_direction_mₑ": {"in the ab plane": 1.7, "along c": 1.7}, "hole_density_of_states_mass_mₑ": 7.6, "effective_density_of_valence_states_at_300_K_per_cm3": 5.3e+20, "valence_top_at": "A", "distance_to_the_next_valence_band_eV": 0.0}, "ground_state": {"method": "r²SCAN", "program": "dft", "energy_above_hull_meV_per_atom": 27, "magnetic_order": "none"}, "notes_on_the_results": {"notes": ["Two bands meet at the conduction bottom, to within 5 meV.", "Three bands meet at the valence top, to within 5 meV."]}, "run_times": {"this_property": ["r²SCAN single point with band energies (15 atoms, 72 k-points, bands at 55 k-points): 14 s on 4 vCPUs (AMD EPYC).", "r²SCAN single point with band energies, 4 runs (15 atoms, 72 k-points): from 11 s (bands at 261 k-points) to 13 s (bands at 320 k-points) on 16 vCPUs (AMD EPYC), summing to 48 s.", "BoltzTraP2, band interpolation and Boltzmann transport (15 atoms, 11 bands, 563 irreducible k-points): 11 s on 4 vCPUs (Intel Xeon).", "Together these used 14 vCPU-minutes."]}}